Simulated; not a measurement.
{"formula": "Y2CBr2", "space_group": "R-3m", "property": "band gap under pressure", "method": {"name": "r²SCAN+rVV10, from cells of slightly less and more volume with the shape and atoms relaxed, at 0 K", "program": "dft", "known_error": "In our tests of r²SCAN on nine mostly stiff crystals without moments, the gap's dE/d ln V was on average 1.0 eV from the measured one and its dE/dP 7 meV per GPa, though a soft crystal's error per GPa can be many times that."}, "notes": ["Its molecules, chains or layers are only weakly bound to one another, so the modulus, and any slope per GPa, is rough.", "The remaining notes are on the crystal's structure and ground state.", "The gap in r²SCAN+rVV10 is typically 20 to 30% too narrow, by our tests."], "caution": "Some of these results are doubtful; see the notes after them.", "structure": {"cell": {"a": 3.75, "c": 29.093}, "sites": [["Y", "6c", 0, 0, 0.3791], ["C", "3a", 0, 0, 0], ["Br", "6c", 0, 0, 0.2216]], "relaxed_in": "r²SCAN+rVV10", "starting_structure": "a calculated one from the Materials Cloud three-dimensional crystals database, as copied in the data set Massive Atomic Diversity"}, "values": {"gap_slope_with_pressure_meV_per_GPa": -23.6, "gap_slope_with_log_volume_eV": 0.8, "least_direct_gap_slope_with_log_volume_eV": 0.86, "hydrostatic_bulk_modulus_GPa": 33.7}, "ground_state": {"method": "r²SCAN+rVV10", "program": "dft", "energy_above_hull_meV_per_atom": 0, "band_gap_eV": 1.14, "magnetic_order": "none"}, "notes_on_the_results": {"notes": ["With 2% less and more volume (steps of 0.02 in ln V), and the shape and atoms relaxed, the pressure changes by +0.77 and −0.57 GPa, which is a bulk modulus of 33.7 GPa. Each 1% of volume changes a by 0.15% and c by 0.69%.", "The r²SCAN+rVV10 gap changes by −15 meV when squeezed and by +16 meV when stretched, so dE/d ln V is 0.80 eV and dE/dP is −23.6 meV per GPa.", "The least direct gap changes by −17 meV when squeezed and by +17 meV when stretched, so its dE/d ln V is 0.86 eV and its dE/dP is −25.6 meV per GPa.", "A slope of under 1 eV in the volume is within the method's error, so even its sign is unsure."]}, "run_times": {"this_property": ["r²SCAN+rVV10 relaxation in a fixed cell, 7 runs (5 atoms, 432 k-points): from 5 s (1 step) to 8 s (4 steps) on 16 vCPUs (AMD EPYC), summing to 46 s.", "r²SCAN+rVV10 single point with band energies, 3 runs (5 atoms, 100 k-points, bands at 40 k-points): 6 to 9 s each on 4 vCPUs (AMD EPYC), summing to 23 s.", "Together these used 14 vCPU-minutes."]}}